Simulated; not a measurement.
{"formula": "NaP5", "space_group": "Pnma", "property": "large polarons", "method": {"name": "r²SCAN, by Fröhlich's model and Feynman's solution of it, from the band masses, the Born charges and the vibrations at Γ", "program": "dft", "known_error": "In our tests on six simple semiconductors and halides, the electrons' coupling lay within 20% of the value that follows from measurements in five (listed by Devreese, arXiv:cond-mat/0004497) and was half of it in CuCl (whose measured phonon we took from memory), and holes, edges of d or f bands and compounds of Pb, Bi or Po weren't tested."}, "notes": ["The remaining notes are on the crystal's structure and ground state.", "The measured crystal that matches it was made under high pressure, and may be only metastable at normal pressure.", "The gap in r²SCAN is typically 20 to 30% too narrow, by our tests."], "caution": "Some of these results are doubtful; see the notes after them.", "values": {"electron_frohlich_coupling": null, "electron_polaron_binding_meV": null, "electron_polaron_mass_m_e": null, "hole_frohlich_coupling": null, "hole_polaron_binding_meV": null, "hole_polaron_mass_m_e": null, "mean_longitudinal_polar_phonon_meV": null}, "structure": {"cell": {"a": 10.988, "b": 6.54, "c": 7.042}, "sites": [["Na", "4c", 0.0745, 0.25, 0.0948], ["P", "4c", 0.1898, 0.25, 0.479], ["P", "4c", 0.3136, 0.25, 0.9336], ["P", "4c", 0.36, 0.25, 0.6329], ["P", "8d", 0.0827, 0.513, 0.5919]], "relaxed_in": "r²SCAN", "starting_structure": "a measured one from the Crystallography Open Database"}, "ground_state": {"method": "r²SCAN", "program": "dft", "energy_above_hull_meV_per_atom": 10, "magnetic_order": "none"}, "notes_on_the_results": {"notes": ["A vibration at Γ is too near zero to tell whether the crystal would distort. It lies at 14i cm⁻¹, and its kinetic energy is 84% Na and 16% P. The model can't be solved with that vibration. ε∞, which doesn't depend on the vibrations, is 8.62."]}, "run_times": {"this_property": ["r²SCAN DFPT Γ-point phonons, permittivity and Born charges with their ground state (24 atoms, 36 k-points, 168-point k-mesh for the density and further k-points of its own for the field's response): 3.5 min on 16 vCPUs (Intel Xeon).", "r²SCAN DFPT Γ-point phonons with their ground state (24 atoms, 120 k-points): 3.0 min on 16 vCPUs (Intel Xeon).", "r²SCAN single point with band energies, 2 runs (24 atoms, 24 k-points, bands at 197 k-points): 21 to 33 s each on 16 vCPUs (Intel Xeon).", "r²SCAN single point with band energies, 2 runs (24 atoms, 24 k-points, bands at 1 k-point): 13 to 16 s each on 4 vCPUs (Intel Xeon).", "Together these used 2.0 vCPU-hours."]}}